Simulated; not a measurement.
{"formula": "NiPt12Cu6", "space_group": "R-3", "property": "relaxed structure and formation energy", "method": {"name": "r²SCAN", "program": "dft", "known_error": "On magnetic metals in our tests, it missed measured formation enthalpies by 0.08 eV per atom and volumes by 2% on average. Its competing phases and elements may have used any of our builds. Put on one zero, their energies agreed within 0.13 meV per atom in nine of ten, but about one magnetic run in fifty ended in another state."}, "notes": ["A learned potential took the relaxation's first steps, and DFT finished it. No distortion of lower symmetry was looked for, except any that an order of spins or orbitals brings, so the crystal may be unstable against one.", "The values with spin–orbit coupling rest on a further run, with no atom moved and the spins started along c. All the others leave it out.", "The hull is built from a list of measured and predicted phases of these elements, in the same method. Most of those were relaxed by a learned potential and then loosely by DFT, which in a few left the potential's cell as it was.", "In our tests the cohesive energies of 22 transition metals missed by 0.4 eV per atom on average, and a compound carries its elements' errors in proportion.", "The states at the Fermi level are averaged over about 0.1 eV.", "A label such as Pt1 counts that element's sites, in the structure's order.", "The formation energy is relative to ferromagnetic fcc Ni, fcc Pt and fcc Cu.", "Our list of phases has no other structure of this formula, so none was compared.", "r²SCAN can give a metal moments that are too large, or that the real one lacks, and can choose the wrong order."], "structure": {"cell": {"a": 11.781, "c": 6.64}, "sites": [["Ni", "3a", 0, 0, 0], ["Pt", "18f", 0.0172, 0.1423, 0.6663], ["Pt", "18f", 0.07, 0.5621, 0.6686], ["Cu", "18f", 0.0355, 0.2825, 0.3332]], "relaxed_in": "r²SCAN", "before_relaxation": {"source": "a calculated one from the Alexandria database", "space_group": "R-3", "cell": {"a": 11.899, "c": 6.692}, "sites": [["Ni", "3a", 0, 0, 0], ["Pt", "18f", 0.017, 0.1419, 0.6672], ["Pt", "18f", 0.0697, 0.5619, 0.6683], ["Cu", "18f", 0.0357, 0.2825, 0.3341]]}}, "values": {"formation_energy_eV_per_atom": -0.123, "energy_above_hull_meV_per_atom": 34, "cohesive_energy_eV_per_atom": 5.18, "band_gap_eV": 0.0, "states_at_fermi_level_per_eV_per_atom": 0.74, "unenhanced_sommerfeld_coefficient_mJ_per_K2_per_mol_of_atoms": 1.75, "density_g_per_cm3": 17.36, "volume_Å3_per_atom": 14.0, "magnetic_order": "ferromagnetic", "kind_of_order_is_decided_in_this_method": true, "net_moment_μB_per_formula_unit": 1.26, "formation_energy_with_spin_orbit_eV_per_atom": -0.114, "band_gap_with_spin_orbit_eV": 0.0, "states_at_fermi_level_with_spin_orbit_per_eV_per_atom": 0.82, "dimensions_of_bonding": 3, "is_polar": false, "nearest_neighbours_Å": {"Pt–Cu": 2.66, "Ni–Pt": 2.71}, "neighbours": {"Ni": "12 Pt (6 at 2.71 and 6 at 2.72 Å) [cuboctahedron]", "Pt1": "4 Cu at 2.66 to 2.73 Å, 7 Pt at 2.68 to 2.75 Å and 1 Ni at 2.72 Å [cuboctahedron]", "Pt2": "5 Cu at 2.68 to 2.72 Å, 6 Pt at 2.68 to 2.73 Å and 1 Ni at 2.71 Å [cuboctahedron]", "Cu": "9 Pt at 2.66 to 2.73 Å and 3 Cu (2 at 2.69 and 1 at 2.70 Å) [cuboctahedron]"}, "shortest_distances_of_other_pairs_Å": {"Ni–Cu": 3.84}, "lowest_mixture_of_other_formulas": [{"formula": "Pt3Cu", "space_group": "Cmmm", "share_of_atoms": 0.421, "formation_energy_eV_per_atom": -0.141, "structure_is_from": "Alexandria"}, {"formula": "PtCu", "space_group": "R-3m", "share_of_atoms": 0.421, "formation_energy_eV_per_atom": -0.184, "structure_is_from": "the Materials Project"}, {"formula": "NiPt2", "space_group": "I4/mmm", "share_of_atoms": 0.158, "formation_energy_eV_per_atom": -0.125, "structure_is_from": "Alexandria"}], "energy_above_that_mixture_meV_per_atom": 34}, "run_times": {"relaxation_and_ground_state": ["The learned potential PET-OMat, first guess at the structure, which DFT may not use (19 atoms): 14 s on 4 vCPUs (Intel Xeon).", "r²SCAN single point, 2 runs (19 atoms): 40 s (135 k-points, light settings) and 45 s (32 k-points, spin-polarised) on 4 vCPUs (Intel Xeon).", "r²SCAN single point, 7 runs (spin-polarised): from 32 s (19 atoms, 160 k-points, light settings) to 3.5 min (38 atoms, 80 k-points, light settings) on 16 vCPUs (Intel Xeon), summing to 11 min.", "r²SCAN relaxation (19 atoms, 175 k-points, spin-polarised, 4 steps): 53 s on 16 vCPUs (Intel Xeon).", "r²SCAN single point with band energies (19 atoms, 392 k-points, bands at 154 k-points, spin-polarised): 1.8 min on 16 vCPUs (Intel Xeon).", "r²SCAN single point with density of states (19 atoms, 80 k-points, 640-point k-mesh for the density of states, spin-polarised): 59 s on 16 vCPUs (Intel Xeon).", "r²SCAN+SOC single point with density of states (19 atoms, 80 k-points, 640-point k-mesh for the density of states): 3.6 min on 16 vCPUs (Intel Xeon).", "Together these used 4.9 vCPU-hours."]}}